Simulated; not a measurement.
{"formula": "Ba6SbAs2I3", "space_group": "C2/m", "property": "electric field gradients and quadrupole couplings", "method": {"name": "r²SCAN+rVV10", "program": "dft", "known_error": "In our tests on 74 crystals, 83 quadrupole couplings of various elements lay typically 10% from the measured ones, and within 25% four times in five, though small ones can be far off."}, "notes": ["The gradients are for atoms at rest. Vzz is the tensor's principal value of largest size. A coupling is the size of eQVzz/h, for the isotope's tabulated quadrupole moment Q (Stone, IAEA, INDC(NDS)-0833, 2021). A site's number counts its element's sites in the structure's order.", "Spin–orbit coupling is left out, which can move the gradients at and beside Sb and I. In our tests it moved some heavy elements' by next to nothing, and Bi's in Bi₂Se₃ by over half.", "The remaining notes are on the crystal's structure and ground state.", "The gap in r²SCAN+rVV10 is typically 20 to 30% too narrow, by our tests."], "caution": "Some of these results are doubtful; see the notes after them.", "structure": {"cell": {"a": 8.47, "b": 14.669, "c": 8.697, "beta": 108.97}, "sites": [["Ba", "4i", 0.2757, 0, 0.7909], ["Ba", "8j", 0.2428, 0.1728, 0.2096], ["Sb", "2a", 0, 0, 0], ["As", "4g", 0, 0.3332, 0], ["I", "2d", 0, 0.5, 0.5], ["I", "4h", 0, 0.1638, 0.5]], "relaxed_in": "r²SCAN+rVV10", "starting_structure": "a calculated one from the Alexandria database"}, "values": {"sites": {"Ba1": {"Vzz_1e21_V_per_m2": 3.43, "asymmetry": 0.11, "isotope": "137Ba", "quadrupole_coupling_size_MHz": 19.6, "highest_NQR_line_MHz": 9.82}, "Ba2": {"Vzz_1e21_V_per_m2": 3.69, "asymmetry": 0.1, "isotope": "137Ba", "quadrupole_coupling_size_MHz": 21.1, "highest_NQR_line_MHz": 10.6}, "Sb": {"Vzz_1e21_V_per_m2": 4.74, "asymmetry": 0.03, "isotope": "121Sb", "quadrupole_coupling_size_MHz": 62.2, "highest_NQR_line_MHz": 18.7}, "As": {"Vzz_1e21_V_per_m2": 3.01, "asymmetry": 0.02, "isotope": "75As", "quadrupole_coupling_size_MHz": 22.6, "highest_NQR_line_MHz": 11.3}, "I1": {"Vzz_1e21_V_per_m2": 2.45, "asymmetry": 0.66, "Vzz_axis": "along b", "isotope": "127I", "quadrupole_coupling_size_MHz": 40.7, "highest_NQR_line_MHz": 11.4}, "I2": {"Vzz_1e21_V_per_m2": 1.61, "asymmetry": 0.92, "Vzz_axis": "at 63° to its shortest bond (to Ba)", "isotope": "127I", "quadrupole_coupling_size_MHz": 26.8, "highest_NQR_line_MHz": 7.18}}}, "ground_state": {"method": "r²SCAN+rVV10", "program": "dft", "energy_above_hull_meV_per_atom": 3, "magnetic_order": "none"}, "notes_on_the_results": {"notes": ["By Löwdin's projections, I1's p orbital along the axis of Vzz holds 1.79 electrons, and the two across it 1.78 each on average; I2's p orbital along the axis of Vzz holds 1.79 electrons, and the two across it 1.78 each on average. These counts move charge from anions to cations, so they compare only between sites with like neighbours, and to about 0.03 electron. In our tests an imbalance of under 0.2 electron followed the gradient poorly.", "Where the asymmetry is near 1, Vzz's sign and axis say little."]}, "run_times": {"this_property": ["r²SCAN+rVV10 single point with electric field gradients (12 atoms, 84 k-points): 7 s on 16 vCPUs (AMD EPYC).", "r²SCAN+rVV10 single point (12 atoms, 84 k-points): 23 s on 16 vCPUs (Intel Xeon).", "Together these used 8.0 vCPU-minutes."]}}